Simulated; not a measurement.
{"formula": "BaCaMgAs2", "space_group": "Cmc2_1", "property": "phonon spectrum", "method": {"name": "harmonic phonons by finite displacements in r²SCAN+rVV10", "program": "The DFT code for the forces and phonopy 4.13 for the interpolation, with our own scripts for the force constants and sums", "known_error": "In our tests of r²SCAN on insulators without moments, the highest optical frequency at Γ, without any longitudinal shift, was typically 1.3% from the measured one (91 crystals) and the entropy at 298 K 1.2% (62), with nine in ten within about 6 and 4%, but one soft polar mode was 30% too low."}, "notes": ["The force constants are from frozen waves at 6 distinct wavevectors, on a superlattice that is at least 8 Å across.", "The LO–TO splitting is from Born charges and ε∞ found by perturbation theory with r²SCAN.", "The optical frequencies at Γ are without the shift of the longitudinal modes.", "On a superlattice under 10 Å across the displacements may be off by 5% or more, since it has few of the long waves on which they rest.", "The sums over the modes are given whether or not the crystal survives to each temperature, and leave out anharmonicity and thermal expansion.", "An instability between the calculated wavevectors could be missed, as could a weak one to a uniform strain.", "The Debye temperature is that of a Debye spectrum with the same mean frequency, and can lie far from the usual one, which rests on the sound waves.", "The dispersion's lines are in the reciprocal axes of the conventional cell, and run from Γ up to the wave that doubles the primitive cell. A point with * is interpolated, which is least sure for the lowest branches, and can make a real mode imaginary. At ζ = 0 the longitudinal modes have their shift for that direction. On a superlattice under 10 Å across, a low mode with * can be off by half or more, as one was in our test of HfVGe.", "Wavevectors q are in the reciprocal axes of the conventional cell. After ≡ comes the shortest equivalent one."], "caution": "The crystal's structure or ground state is in some doubt; see the notes after the results.", "values": {"has_imaginary_modes": false, "highest_frequency_cm-1": 315, "optical_frequencies_at_gamma_cm-1": [65, 66, 78, 80, 82, 96, 106, 114, 117, 119, 129, 130, 150, 155, 162, 163, 165, 178, 185, 185, 201, 210, 255, 278, 279, 292, 293], "highest_longitudinal_frequency_at_gamma_cm-1": 310, "frequencies_at_zone_boundary_cm-1": {"q = (1, 0, 0) ≡ (0, 1, 0)": [40, 47, 52, 57, 68, 73, 79, 86, 94, 101, 112, 118, 128, 129, 132, 150, 160, 162, 162, 167, 182, 185, 185, 211, 214, 253, 281, 290, 291, 293], "q = (1, 0, 1/2) ≡ (0, 1, 1/2)": [45, 45, 60, 60, 83, 83, 92, 92, 103, 103, 116, 116, 126, 126, 126, 126, 156, 156, 170, 170, 177, 177, 201, 201, 242, 242, 284, 284, 292, 292], "q = (0, 0, 1/2)": [48, 48, 54, 54, 62, 62, 95, 95, 103, 103, 118, 118, 125, 125, 126, 126, 161, 161, 170, 170, 177, 177, 199, 199, 249, 249, 281, 281, 292, 292], "q = (1/2, 1/2, 1/2)": [52, 52, 82, 82, 86, 86, 98, 98, 110, 110, 125, 125, 129, 129, 149, 149, 156, 156, 175, 175, 179, 179, 193, 193, 227, 227, 272, 272, 304, 304], "q = (1/2, 1/2, 0)": [60, 64, 73, 78, 83, 90, 96, 101, 106, 109, 116, 134, 137, 139, 141, 147, 155, 156, 167, 170, 173, 180, 188, 211, 216, 230, 259, 282, 293, 315]}, "dispersion_cm-1": {"(ζ, 0, 0)": {"ζ = 0": [0, 0, 0, 65, 66, 80, 82, 84, 96, 106, 114, 117, 119, 130, 130, 150, 155, 162, 163, 165, 178, 185, 201, 210, 223, 255, 278, 279, 292, 310], "ζ = 1/2*": [60, 64, 74, 78, 81, 91, 94, 103, 106, 107, 116, 133, 137, 139, 141, 147, 155, 155, 168, 170, 173, 180, 188, 211, 216, 230, 259, 282, 293, 315], "ζ = 1": [40, 47, 52, 57, 68, 73, 79, 86, 94, 101, 112, 118, 128, 129, 132, 150, 160, 162, 162, 167, 182, 185, 185, 211, 214, 253, 281, 290, 291, 293]}, "(0, ζ, 0)": {"ζ = 0": [0, 0, 0, 65, 66, 78, 80, 82, 98, 106, 114, 119, 129, 130, 138, 155, 156, 162, 165, 166, 178, 185, 185, 210, 214, 259, 279, 290, 292, 293], "ζ = 1/2*": [23, 29, 42, 60, 67, 71, 79, 86, 99, 106, 114, 116, 129, 129, 133, 152, 160, 162, 164, 166, 180, 185, 185, 210, 214, 256, 280, 290, 291, 293], "ζ = 1": [40, 47, 52, 57, 68, 73, 79, 86, 94, 101, 112, 118, 128, 129, 132, 150, 160, 162, 162, 167, 182, 185, 185, 211, 214, 253, 281, 290, 291, 293]}, "(0, 0, ζ)": {"ζ = 0": [0, 0, 0, 66, 73, 78, 80, 82, 96, 106, 114, 117, 125, 129, 130, 150, 156, 162, 163, 167, 185, 185, 197, 201, 234, 255, 278, 281, 292, 293], "ζ = 1/4*": [28, 31, 38, 64, 70, 73, 82, 85, 101, 110, 111, 121, 122, 125, 128, 143, 158, 163, 167, 168, 178, 183, 197, 200, 239, 256, 278, 282, 292, 293], "ζ = 1/2": [48, 48, 54, 54, 62, 62, 95, 95, 103, 103, 118, 118, 125, 125, 126, 126, 161, 161, 170, 170, 177, 177, 199, 199, 249, 249, 281, 281, 292, 292]}}, "density_of_states": {"bin_width_cm-1": 20, "percent_of_modes": [0, 1, 6, 8, 12, 11, 11, 11, 9, 9, 3, 4, 2, 5, 5, 3]}, "mean_frequency_cm-1": 153, "mean_frequency_by_element_cm-1": {"Ba": 81, "Ca": 175, "Mg": 239, "As": 135}, "debye_temperature_of_the_mean_frequency_K": 294, "widest_gap_cm-1": 0, "zero_point_energy_meV_per_atom": 28.5, "vibrational_free_energy_meV_per_atom": {"50 K": 28, "100 K": 23, "200 K": 2, "298 K": -30, "600 K": -173, "1000 K": -422}, "vibrational_entropy_J_per_K_mol_atoms": {"50 K": 4.4, "100 K": 13.2, "200 K": 27.0, "298 K": 36.2, "600 K": 53.1, "1000 K": 65.7}, "isochoric_heat_capacity_J_per_K_mol_atoms": {"50 K": 8.5, "100 K": 16.8, "200 K": 22.2, "298 K": 23.6, "600 K": 24.6, "1000 K": 24.8}, "isochoric_specific_heat_at_298_K_J_per_g_K": 0.336, "mean_on_site_force_constant_N_per_m": {"Ba": 60, "Ca": 79, "Mg": 88, "As": 90}, "rms_displacement_along_one_axis_at_298_K_Å": {"Ba": 0.109, "Ca": 0.101, "Mg": 0.101, "As": 0.095}, "rms_displacement_along_one_axis_at_0_K_Å": {"Ba": 0.042, "Ca": 0.052, "Mg": 0.058, "As": 0.044}, "rms_displacement_by_axis_at_298_K_Å": {"Ba": {"a": 0.101, "b": 0.097, "c": 0.127}, "Ca": {"a": 0.099, "b": 0.111, "c": 0.091}, "Mg": {"a": 0.092, "b": 0.097, "c": 0.113}, "As": {"a": 0.085, "b": 0.093, "c": 0.105}}}, "structure": {"cell": {"a": 4.451, "b": 17.702, "c": 7.095}, "sites": [["Ba", "4a", 0, 0.1983, 0], ["Ca", "4a", 0, 0.0257, 0.2939], ["Mg", "4a", 0, 0.4071, 0.127], ["As", "4a", 0, 0.1631, 0.5312], ["As", "4a", 0, 0.4455, 0.5034]], "relaxed_in": "r²SCAN+rVV10", "starting_structure": "a calculated one from the Open Quantum Materials Database"}, "ground_state": {"method": "r²SCAN+rVV10", "program": "dft", "energy_above_hull_meV_per_atom": 0, "magnetic_order": "none"}, "notes_on_the_results": {"notes": ["The zone's boundary is listed only where a wave doubles the cell. The softest mode there has 60% of its kinetic energy on As, 18% on Ca, 11% on Ba and 11% on Mg, and moves the atoms mostly along c.", "The spectrum has no gap wider than 6 cm⁻¹.", "The remaining notes are on the crystal's structure and ground state.", "At its size, the gap in r²SCAN+rVV10 is typically 20 to 40% too narrow, by our tests, and can be under half the real one."]}, "run_times": {"this_property": ["r²SCAN+rVV10 single point, 81 runs: from 16 s (10 atoms, 256 k-points) to 65 s (20 atoms, 128 k-points) on 16 vCPUs, summing to 51 min.", "r²SCAN DFPT permittivity and Born charges with their ground state (10 atoms, 120 k-points, further k-points of its own for the field's response): 36 s on 16 vCPUs (AMD EPYC).", "phonopy, phonon spectrum and thermal properties from given force constants (10 atoms): 3 s on 4 vCPUs (AMD EPYC).", "phonopy, phonon density of states from given force constants (10 atoms): 2 s on 4 vCPUs (AMD EPYC).", "phonopy, phonon dispersion from given force constants (10 atoms): 2 s on 4 vCPUs (AMD EPYC).", "Together these used 14 vCPU-hours."]}}